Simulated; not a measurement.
{"formula": "KLiZnCl4", "space_group": "P2_1/m", "property": "band gap", "method": {"name": "HSE06, without phonons or spin–orbit coupling, but for the values that name the coupling", "program": "dft"}, "values": {"band_gap_eV": 5.95, "gap_type": "direct", "valence_top_at": "Γ", "conduction_bottom_at": "Γ", "least_direct_gap_eV": 5.95, "band_gap_with_spin_orbit_eV": 5.94}, "structure": {"cell": {"a": 6.048, "b": 6.844, "c": 8.392, "beta": 105.13}, "sites": [["K", "2e", 0.2296, 0.25, 0.0579], ["Li", "2e", 0.1401, 0.25, 0.4995], ["Zn", "2e", 0.7621, 0.25, 0.6787], ["Cl", "2e", 0.5016, 0.25, 0.4371], ["Cl", "2e", 0.6522, 0.25, 0.9126], ["Cl", "4f", 0.0321, 0.0051, 0.708]], "relaxed_in": "r²SCAN+rVV10", "starting_structure": "a calculated one from the Alexandria database"}, "ground_state": {"method": "r²SCAN+rVV10", "program": "dft", "energy_above_hull_meV_per_atom": 35, "band_gap_eV": 5.09, "magnetic_order": "none"}, "notes_on_the_results": {"notes": ["The gap with spin–orbit coupling is HSE06's, less the 0.01 eV that the coupling takes from the gap in r²SCAN on this structure."], "on_the_method": {"known_error": "In our tests on ten ionic halides to which it gave 4 to 6 eV, HSE06 was 1.1 to 2.6 eV narrower than the measured band gap."}}, "run_times": {"this_property": ["HSE06 single point with band energies (14 atoms, 3×3×3 k-mesh, bands at 7 k-points): 31 s on 16 vCPUs (Intel Xeon).", "r²SCAN single point, 2 runs (14 atoms): 10 s (30 k-points) and 27 s (120 k-points) on 4 vCPUs (Intel Xeon).", "r²SCAN single point with band energies (14 atoms, 30 k-points, bands at 86 k-points): 7 s on 16 vCPUs (AMD EPYC).", "r²SCAN single point with band energies (14 atoms, 30 k-points, bands at 5 k-points): 11 s on 4 vCPUs (Intel Xeon).", "r²SCAN+SOC single point with band energies (14 atoms, 30 k-points, with a search for the band edges over many further k-points): 18 s on 16 vCPUs (Intel Xeon).", "Together these used 18 vCPU-minutes.", "Of these, the runs added for a study of the band edges with spin–orbit coupling (methods run: r²SCAN, r²SCAN+SOC) used 9.9 vCPU-minutes.", "A calculation may also rest on runs that weren't added for it."]}}